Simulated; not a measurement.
{"formula": "Sb2SeS2", "space_group": "Pnma", "property": "large polarons", "method": {"name": "r²SCAN+rVV10, by Fröhlich's model and Feynman's solution of it, from the band masses, the Born charges and the vibrations at Γ, with the response to a field in r²SCAN", "program": "dft", "known_error": "In our tests on six simple semiconductors and halides, the electrons' coupling lay within 20% of the value that follows from measurements in five (listed by Devreese, arXiv:cond-mat/0004497) and was half of it in CuCl (whose measured phonon we took from memory), and holes, edges of d or f bands and compounds of Pb, Bi or Po weren't tested."}, "notes": ["Spin–orbit coupling is left out. Where an edge is made of the levels of Sb or Se, other than s levels, it can change that carrier's mass severalfold, and the other values change with the mass.", "Masses are in electron masses, at the polar phonons' energy from each band edge, and α is the Fröhlich coupling. The model leaves out short-range forces, which can trap a carrier whatever its α.", "Here k is in the reciprocal vectors of the cell that is given.", "The remaining notes are on the crystal's structure and ground state.", "Without spin–orbit coupling, a narrow gap in r²SCAN+rVV10 of a compound of Sb, Te, Hg or Tl can be too wide as well as too narrow."], "caution": "Some of these results are doubtful; see the notes after them.", "values": {"electron_frohlich_coupling": null, "electron_polaron_binding_meV": null, "electron_polaron_mass_m_e": null, "hole_frohlich_coupling": null, "hole_polaron_binding_meV": null, "hole_polaron_mass_m_e": null, "mean_longitudinal_polar_phonon_meV": null}, "structure": {"cell": {"a": 8.658, "b": 5.49, "c": 11.823}, "sites": [["Sb", "4c", 0.138, 0.25, 0.2345], ["Sb", "4c", 0.1504, 0.25, 0.9054], ["Se", "4c", 0.3411, 0.25, 0.0732], ["S", "4c", 0.3635, 0.25, 0.7662], ["S", "4c", 0.4018, 0.25, 0.3962]], "relaxed_in": "r²SCAN+rVV10", "starting_structure": "a calculated one from the Alexandria database"}, "ground_state": {"method": "r²SCAN+rVV10", "program": "dft", "energy_above_hull_meV_per_atom": 89, "magnetic_order": "none"}, "notes_on_the_results": {"notes": ["A vibration at Γ is imaginary, at 112i cm⁻¹, so the crystal would distort. That vibration's kinetic energy is 61% S and 39% Sb.", "ε∞ is 19.20. What follows is for the undistorted crystal, and leaves out any vibration that stays imaginary with the long wave's own field. By the others, 1/ε∞ − 1/ε₀, as a mean over directions, is 0.0514. The longitudinal polar modes that screen most lie between 7 and 37 meV. One mean stands for them only roughly. Of all this, only ε∞ counts as a value.", "Electrons, at the zone-boundary point k = (0, 0.5, 0.5): the conductivity mass is 0.22, and α uses ⟨√m⟩² = 0.34, over 2 bands. Summed over the polar modes, α is 0.88, and with a mean phonon of 20 meV the length √(ħ/2mω) is 23.9 Å. The polaron is bound by 17.6 meV, and its mass is 0.27. With the band's anisotropy, the coupling is taken to add to the polaron's mass as α = 1.20 would in a round band. By direction and band, the masses run from about 0.073 to 3.5 or more, so one mass stands for them only roughly. Another valley at a point near k = (0.12, 0.49, 0.02), 0.10 eV further from the gap, is left out. None of these numbers for the electrons counts as a value, since the crystal would distort.", "Holes, at a point near k = (0, 0.48, 0): the conductivity mass is 0.20, and α uses ⟨√m⟩² = 0.23. Summed over the polar modes, α is 0.69, and with a mean phonon of 20 meV the length √(ħ/2mω) is 28.6 Å. The polaron is bound by 14.0 meV, and its mass is 0.23. By direction and band, the masses run from about 0.13 to 0.45 or more, so one mass stands for them only roughly. None of these numbers for the holes counts as a value, since the crystal would distort.", "With so narrow a calculated gap, ε∞ and a light band's mass can be far off, and the polarons' values with them.", "The remaining notes are on the crystal's structure and ground state.", "Another structure of this formula, one built by analogy with a form of Sb₂Te₂Se, in space group R-3m, whose strongest bonds, judged by their lengths, form layers, lies 13 meV per atom below the crystal."]}, "run_times": {"this_property": ["r²SCAN+rVV10 finite-difference Γ-point phonons with their ground state (20 atoms, 80 k-points): 6.5 min on 16 vCPUs (AMD EPYC).", "r²SCAN DFPT permittivity and Born charges with their ground state (20 atoms, 80 k-points, 400-point k-mesh for the density and further k-points of its own for the field's response): 3.2 min on 16 vCPUs (AMD EPYC).", "r²SCAN+rVV10 single point with band energies, 6 runs (20 atoms, 54 k-points): from 12 s (bands at 10 k-points) to 46 s (bands at 99 k-points) on 16 vCPUs (AMD EPYC), summing to 1.9 min.", "Together these used 3.1 vCPU-hours."]}}